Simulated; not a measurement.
{"formula": "K3Na(SO4)2", "space_group": "P-3m1", "property": "phonon spectrum", "method": {"name": "harmonic phonons by finite displacements in r²SCAN", "program": "The DFT code for the forces and phonopy 4.13 for the interpolation, with our own scripts for the force constants and sums", "known_error": "In our tests of r²SCAN on insulators without moments, the highest optical frequency at Γ, without any longitudinal shift, was typically 1.3% from the measured one (91 crystals) and the entropy at 298 K 1.2% (62), with nine in ten within about 6 and 4%, but one soft polar mode was 30% too low."}, "notes": ["The force constants are from frozen waves at 4 distinct wavevectors, on a superlattice that is at least 11 Å across.", "The LO–TO splitting is from Born charges and ε∞ found by perturbation theory with r²SCAN.", "The optical frequencies at Γ are without the shift of the longitudinal modes.", "The sums over the modes are given whether or not the crystal survives to each temperature, and leave out anharmonicity and thermal expansion.", "An instability between the calculated wavevectors could be missed, as could a weak one to a uniform strain.", "The Debye temperature is that of a Debye spectrum with the same mean frequency, and can lie far from the usual one, which rests on the sound waves.", "The dispersion's lines are in the reciprocal axes of the conventional cell, and run from Γ up to the wave that doubles the primitive cell. A point with * is interpolated, which is least sure for the lowest branches, and can make a real mode imaginary. At ζ = 0 the longitudinal modes have their shift for that direction.", "The remaining notes are on the crystal's structure and ground state.", "The gap in r²SCAN is typically 20 to 30% too narrow, by our tests."], "caution": "Some of these results are doubtful; see the notes after them.", "structure": {"cell": {"a": 5.661, "c": 7.289}, "sites": [["K", "1a", 0, 0, 0], ["K", "2d", "1/3", "2/3", 0.3257], ["Na", "1b", 0, 0, 0.5], ["S", "2d", "1/3", "2/3", 0.7682], ["O", "2d", "1/3", "2/3", 0.9689], ["O", "6i", 0.191, 0.809, 0.6961]], "relaxed_in": "r²SCAN", "starting_structure": "a measured one from the Crystallography Open Database"}, "values": {"has_imaginary_modes": null, "highest_frequency_cm-1": 1245, "optical_frequencies_at_gamma_cm-1": [51, 51, 75, 75, 110, 110, 118, 118, 120, 136, 136, 149, 160, 160, 163, 163, 164, 175, 201, 201, 219, 440, 440, 445, 445, 604, 606, 606, 608, 608, 619, 984, 988, 1075, 1075, 1087, 1087, 1176, 1208], "highest_longitudinal_frequency_at_gamma_cm-1": 1245, "frequencies_at_zone_boundary_cm-1": {"A": [8, 8, 52, 52, 71, 71, 103, 103, 110, 113, 125, 125, 136, 148, 149, 156, 160, 160, 162, 162, 194, 202, 202, 246, 440, 440, 444, 444, 606, 606, 608, 608, 615, 620, 987, 987, 1075, 1075, 1087, 1087, 1210, 1244], "M": [52, 56, 62, 79, 88, 94, 100, 102, 119, 121, 128, 137, 141, 143, 146, 150, 158, 167, 168, 172, 175, 201, 207, 229, 436, 443, 445, 451, 605, 608, 611, 611, 616, 617, 983, 985, 1073, 1089, 1100, 1159, 1176, 1187], "L": [56, 76, 76, 87, 94, 100, 109, 113, 117, 122, 134, 136, 139, 140, 145, 146, 158, 165, 166, 173, 174, 199, 206, 218, 441, 441, 444, 452, 604, 605, 608, 608, 617, 620, 984, 984, 1073, 1089, 1107, 1132, 1190, 1197]}, "dispersion_cm-1": {"(ζ, 0, 0)": {"ζ = 0": [0, 0, 0, 51, 64, 75, 75, 110, 112, 118, 118, 120, 136, 136, 149, 160, 163, 163, 164, 175, 180, 201, 219, 249, 440, 440, 445, 445, 604, 606, 608, 608, 617, 619, 984, 988, 1075, 1075, 1087, 1160, 1176, 1208], "ζ = 1/4*": [41, 42, 55, 70, 81, 84, 96, 99, 112, 113, 125, 126, 135, 140, 148, 154, 163, 164, 165, 173, 177, 205, 212, 239, 438, 442, 445, 447, 604, 604, 611, 611, 615, 618, 984, 986, 1074, 1088, 1089, 1160, 1175, 1198], "ζ = 1/2": [52, 56, 62, 79, 88, 94, 100, 102, 119, 121, 128, 137, 141, 143, 146, 150, 158, 167, 168, 172, 175, 201, 207, 229, 436, 443, 445, 451, 605, 608, 611, 611, 616, 617, 983, 985, 1073, 1089, 1100, 1159, 1176, 1187]}, "(ζ, ζ, 0)": {"ζ = 0": [0, 0, 0, 51, 64, 75, 75, 110, 112, 118, 118, 120, 136, 136, 149, 160, 163, 163, 164, 175, 180, 201, 219, 249, 440, 440, 445, 445, 604, 606, 608, 608, 617, 619, 984, 988, 1075, 1075, 1087, 1160, 1176, 1208], "ζ = 1/3*": [37, 64, 64, 86, 86, 103, 103, 105, 126, 128, 134, 134, 136, 145, 145, 152, 164, 164, 164, 169, 169, 207, 214, 214, 436, 444, 444, 452, 599, 608, 610, 610, 620, 620, 984, 984, 1090, 1090, 1093, 1152, 1180, 1180], "ζ = 1/2": [52, 56, 62, 79, 88, 94, 100, 102, 119, 121, 128, 137, 141, 143, 146, 150, 158, 167, 168, 172, 175, 201, 207, 229, 436, 443, 445, 451, 605, 608, 611, 611, 616, 617, 983, 985, 1073, 1089, 1100, 1159, 1176, 1187]}, "(0, 0, ζ)": {"ζ = 0": [0, 0, 0, 51, 51, 75, 75, 110, 110, 118, 118, 120, 136, 139, 149, 160, 160, 163, 163, 175, 186, 201, 201, 263, 440, 440, 445, 445, 606, 606, 608, 608, 617, 619, 986, 988, 1075, 1075, 1087, 1087, 1208, 1245], "ζ = 1/4*": [27, 27, 36, 36, 61, 80, 80, 103, 103, 123, 123, 129, 136, 143, 149, 160, 160, 161, 163, 163, 191, 202, 202, 256, 440, 440, 444, 444, 606, 606, 608, 608, 616, 620, 987, 988, 1075, 1075, 1087, 1087, 1209, 1244], "ζ = 1/2": [8, 8, 52, 52, 71, 71, 103, 103, 110, 113, 125, 125, 136, 148, 149, 156, 160, 160, 162, 162, 194, 202, 202, 246, 440, 440, 444, 444, 606, 606, 608, 608, 615, 620, 987, 987, 1075, 1075, 1087, 1087, 1210, 1244]}}, "density_of_states": {"bin_width_cm-1": 100, "percent_of_modes": [14, 36, 7, 0, 10, 0, 14, 0, 0, 5, 7, 7, 1]}, "mean_frequency_cm-1": 414, "mean_frequency_by_element_cm-1": {"K": 129, "Na": 196, "S": 680, "O": 481}, "debye_temperature_of_the_mean_frequency_K": 794, "widest_gap_cm-1": 360, "branch_groups": [{"branches": 24, "range_cm-1": [0, 263], "kinetic_energy_percent": {"O": 42, "K": 37, "Na": 12}}, {"branches": 4, "range_cm-1": [436, 452], "kinetic_energy_percent": {"O": 100}}, {"branches": 6, "range_cm-1": [599, 623], "kinetic_energy_percent": {"O": 78, "S": 22}}, {"branches": 2, "range_cm-1": [983, 988], "kinetic_energy_percent": {"O": 99}}, {"branches": 4, "range_cm-1": [1073, 1160], "kinetic_energy_percent": {"O": 56, "S": 44}}, {"branches": 2, "range_cm-1": [1175, 1245], "kinetic_energy_percent": {"O": 56, "S": 44}}], "zero_point_energy_meV_per_atom": 76.9, "vibrational_free_energy_meV_per_atom": {"50 K": 77, "100 K": 74, "200 K": 60, "298 K": 39, "600 K": -60, "1000 K": -243}, "vibrational_entropy_J_per_K_mol_atoms": {"50 K": 2.7, "100 K": 8.3, "200 K": 17.3, "298 K": 23.9, "600 K": 38.0, "1000 K": 49.7}, "isochoric_heat_capacity_J_per_K_mol_atoms": {"50 K": 5.4, "100 K": 10.7, "200 K": 15.2, "298 K": 17.9, "600 K": 22.0, "1000 K": 23.7}, "isochoric_specific_heat_at_298_K_J_per_g_K": 0.753, "mean_on_site_force_constant_N_per_m": {"K": 44, "Na": 55, "S": 1244, "O": 349}, "rms_displacement_along_one_axis_at_298_K_Å": null, "rms_displacement_along_one_axis_at_0_K_Å": null, "rms_displacement_by_axis_at_298_K_Å": null}, "ground_state": {"method": "r²SCAN", "program": "dft", "energy_above_hull_meV_per_atom": 0, "magnetic_order": "none"}, "notes_on_the_results": {"notes": ["The mode of 8 cm⁻¹ at A is within the calculation's noise of zero, and so might be imaginary.", "The zone's boundary is listed only where a wave doubles the cell. The softest mode there has 56% of its kinetic energy on O and 43% on K. K moves furthest.", "A mode at Γ or on the zone's boundary is too soft, beside the calculation's noise, to be sure of its frequency or that it's real, so the displacements are unsettled and may be far off, and the sums at 50 to 200 K are less sure than the rest."]}, "run_times": {"this_property": ["r²SCAN single point, 15 runs (14 atoms, 4×4×4 k-mesh): 8 to 18 s each on 4 vCPUs (AMD EPYC), summing to 4.2 min.", "r²SCAN single point, 34 runs (28 atoms, 32 k-points): 10 to 13 s each on 16 vCPUs (AMD EPYC), summing to 6.2 min.", "r²SCAN DFPT permittivity and Born charges with their ground state (14 atoms, 4×4×4 k-mesh, further k-points of its own for the field's response): 9 s on 16 vCPUs (AMD EPYC).", "phonopy, phonon spectrum and thermal properties from given force constants (14 atoms): 4 s on 4 vCPUs (AMD EPYC).", "phonopy, phonon density of states from given force constants (14 atoms): 2 s on 4 vCPUs (AMD EPYC).", "phonopy, phonon dispersion from given force constants (14 atoms): 2 s on 4 vCPUs (AMD EPYC).", "Together these used 2.0 vCPU-hours."]}}